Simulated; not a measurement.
{"material": "amorphous Si₆₄Ca₂₉La₇ oxide", "family": "silicate glasses and oxynitrides", "design": {"base": "Si", "second": "Ca", "second_percent": 29, "third": "La", "third_percent": 7, "fourth": null, "fourth_percent": 0, "nitrogen": 0}, "nominal_atomic_percent": {"Ca": 10.84, "La": 2.62, "O": 62.62, "Si": 23.93}, "method": "The learned potential PET-MAD-S 1.6 cooled 6 melts of about 99 atoms (starting temperature 3600 to 4200 K) at 80 to 93 K/ps, with its pressure corrected to DFT's, to 45% of their starting temperature, and then to 300 K in a few ps. r²SCAN+rVV10 then relaxed each glass's atoms and volume at 0 K. Springs kept the hot anions from pairing. So fast a quench leaves more disorder than a real glass has, and the composition may really crystallise or unmix. VASP then calculated the cells in r²SCAN+rVV10 at one k-point, without spin. A cell counts as relaxed if no force is over 0.15 eV/Å. A learned potential proposes how the ions follow a strain or a field, and directions in which it slides are pinned. That can leave one cell's modulus a fifth too high. The moduli are Voigt's averages, an upper bound. Neighbours are counted within 1.32 times the cation's usual distance to its three nearest anions, and their means are over the cations. The mean bond length averages each kind of bond's median. The formation energy is from the elements' crystals and molecules, whose runs had their own cutoff and k-meshes, with no correction. ε∞ and the Born charges are plain r²SCAN's. The spectrum is VASP's r²SCAN+U, with a U of 3 eV on La's 4f shell, in Dudarev's form. It is of independent electrons on a 2×2×2 mesh, with the empty bands raised by HSE06's shift from r²SCAN+U's levels. Tauc's line is fitted where α is 30,000 to 200,000 per cm, and no gap is given where it ends well below the cells' lowest transitions. The index is at 633 nm, from ε∞ in a finite field, with that spectrum's dispersion.", "check_against_measurements": {"summary": "Against measurements on dense films and bulk glasses of oxides and oxynitrides, this method's mean error, and its root-mean-square error in a change, were: density 1% low and 5% (45 cases); Young's modulus 18% low and 21% (29 cases); index 1% high and 3% (34 cases); dielectric constant κ 3% low and 37% (76 cases); Tauc gap 13% low and 23% (31 cases, and 1 with no value). Over amorphous materials of all sorts, they were 1% high and 2% for 50 bond lengths, and 1% high and 13% for 53 coordination numbers. No formation energy or thermal conductivity was compared. Those cases had no U on La, so the Tauc gap and the index with it haven't been compared with measurements.", "properties": {"density": {"bar": "met", "least_change_taken_as_resolved": "12%"}, "Young's modulus": {"bar": "missed, with an error in a change of 21% (23% among films), against a bar of 11% and 64% for predicting no change", "least_change_taken_as_resolved": "26%"}, "refractive index": {"bar": "missed, with an error in a change of 4.1% among films, against a bar of 3.5% and 19% for predicting no change", "least_change_taken_as_resolved": "7%"}, "dielectric constant κ": {"bar": "missed, with an error in a change of 37% (45% among films), against a bar of 15% and 90% for predicting no change", "least_change_taken_as_resolved": "57%"}, "Tauc gap": {"bar": "missed, with an error in a change of 23%, against a bar of 9% and 39% for predicting no change", "least_change_taken_as_resolved": "26%"}, "mean bond length": {"bar": "missed, with an error in a change of 2.7% among films, against a bar of 2% and 22% for predicting no change", "least_change_taken_as_resolved": "4%"}, "mean coordination number": {"bar": "missed, with an error in a change of 13% (15% among films), against a bar of 10% and 69% for predicting no change", "least_change_taken_as_resolved": "17%"}}}, "density_g_per_cm3": {"mean": 2.949, "standard_error": 0.071, "cells": 6}, "youngs_modulus_gpa": {"mean": 72.841, "standard_error": 3.118, "cells": 6}, "refractive_index": {"mean": 1.619, "standard_error": 0.012, "cells": 4}, "static_dielectric_constant": {"mean": 7.633, "standard_error": 0.251, "cells": 4}, "tauc_gap_ev": {"mean": 6.431, "standard_error": 0.112, "cells": 4}, "mean_coordination": {"mean": 4.824, "standard_error": 0.05, "cells": 6}, "mean_bond_length_angstrom": {"mean": 1.996, "standard_error": 0.01, "cells": 6}, "formation_energy_ev_per_atom": {"mean": -3.168, "standard_error": 0.008, "cells": 6}, "reuss_lower_bound_on_youngs_modulus_gpa": 65.174, "neighbours": {"Ca": {"O": {"number": 6.078, "median_distance_angstrom": 2.392}}, "La": {"O": {"number": 7.0, "median_distance_angstrom": 2.486}}, "O": {"Ca": {"number": 1.046, "median_distance_angstrom": 2.392}, "La": {"number": 0.301, "median_distance_angstrom": 2.486}, "Si": {"number": 1.532, "median_distance_angstrom": 1.629}}, "Si": {"O": {"number": 4.014, "median_distance_angstrom": 1.629}}}, "spectrum": {"note": "Near and below the gap it includes the defect states that so fast a quench leaves.", "photon_energy_ev": [5.4, 5.9, 6.4, 6.9, 7.4, 7.9, 8.4, 8.9, 9.4], "epsilon_2": [0.001, 0.007, 0.036, 0.108, 0.267, 0.552, 1.015, 1.538, 1.991]}, "notes_on_the_results": {"remarks": ["HSE06's highest filled and lowest empty levels at Γ, which may be a defect's, lie 5.76, 5.82, 5.24, 5.86 eV apart in the cells. It puts the six levels on each side of the gap 1.18 eV further apart, on average, than r²SCAN+U does.", "Tauc's line is fitted to the cells' mean r²SCAN+U spectrum of independent electrons, raised by that much, where α is 30,000 to 200,000 cm⁻¹. α first reaches 10,000 cm⁻¹ at 6.60 eV and 100,000 cm⁻¹ at 7.85 eV.", "The cells' own indices are 1.625, 1.582, 1.640, 1.627, and those cells' mean density is 2.939 g/cm³."]}, "run_times": ["melt and quench on the learned potential PET-MAD-S 1.6 (with VASP's single points, to correct its pressure), 6 runs (99 atoms): 6,097 to 6,784 s each on 4 vCPUs (AMD EPYC).", "r²SCAN+rVV10 relaxation in VASP, 6 runs (99 atoms): 211 to 1,096 s each on 16 vCPUs (AMD EPYC, Intel Xeon).", "r²SCAN response to a field in VASP, 4 runs (99 atoms): 1,266 to 3,197 s each on 16 vCPUs (AMD EPYC).", "r²SCAN+rVV10 force constants in VASP, 4 runs (99 atoms): 456 to 701 s each on 16 vCPUs (AMD EPYC, Intel Xeon).", "r²SCAN+rVV10 elastic constants in VASP, 6 runs (99 atoms): 548 to 1,695 s each on 16 vCPUs (AMD EPYC).", "HSE06 levels in VASP, 4 runs (99 atoms): 123 to 275 s each on 16 vCPUs (AMD EPYC).", "r²SCAN+U levels in VASP, 4 runs (99 atoms): 138 to 193 s each on 4 vCPUs (AMD EPYC).", "r²SCAN+U optical spectrum in VASP, 4 runs (99 atoms): 419 to 758 s each on 16 vCPUs (AMD EPYC, Intel Xeon)."]}